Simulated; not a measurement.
{"formula": "Na3Np3PuS8", "space_group": "R-3m", "property": "magnetic ground state among collinear orders", "method": {"name": "r²SCAN", "program": "dft", "known_error": "On compounds of Ce, Yb and the actinides in our tests, it told rightly whether a magnet has a net moment or is an antiferromagnet in 29 of 41, and gave moments to 30 of 43 that have no magnetic order."}, "notes": ["The moments are spins alone, and a site's is that within a sphere whose radius is about 0.4 of its atom's shortest bond.", "A label such as S1 counts that element's sites, in the structure's order.", "The values with spin–orbit coupling rest on a further run, with no atom moved and the spins started along c. All the others leave it out. A small change in an actinide's spin doesn't show that the coupling matters little.", "The polarisation is averaged over about 0.1 eV.", "A partly filled 5f shell has several states in r²SCAN, and a calculation can end in one that is up to 0.1 eV per atom above the lowest, with another gap and another ranking of the magnetic orders.", "The moments on neptunium and plutonium are the spins alone, without the orbital moment, which opposes the spin and is usually as large or larger. The real moments on neptunium and plutonium, and their order, may be quite different, or they may vanish. With five 5f electrons plutonium's real moment is about 1 μB at most, and with six it is zero, so a larger spin here doesn't mean a larger real moment.", "r²SCAN can give a metal moments that are too large, or that the real one lacks, and can choose the wrong order."], "caution": "Some of these results are doubtful; see the notes after them.", "values": {"magnetic_order": "ferromagnetic", "kind_of_order_is_decided_in_this_method": false, "net_moment_μB_per_formula_unit": 16.0, "magnetisation_T": 0.49, "site_moments_μB": {"Np": 3.51, "Pu": 4.55, "S1": -0.04, "S2": -0.08}, "spin_polarisation_at_fermi_level_percent": 100, "whole_band_gap_of_the_insulating_spin_eV": 3.33, "with_spin_orbit": {"sizes_of_spin_moments_μB": {"Np": 3.33, "Pu": 4.42}, "net_spin_moment_μB_per_formula_unit": 15.46}, "without_it_on_the_same_k_points": {"sizes_of_spin_moments_μB": {"Np": 3.51, "Pu": 4.55}, "net_spin_moment_μB_per_formula_unit": 16.0}, "list_of_orders": [{"order": "spins opposed in none of the Np–Np pairs at 4.08 Å, none of the Np–Pu pairs at 4.08 Å and all of the Np–Np pairs at 6.99 Å", "energy_meV_per_magnetic_atom": -23}, {"order": "spins opposed in 2/3 of the Np–Np pairs at 4.08 Å, 1/3 of the Np–Pu pairs at 4.08 Å and 1/3 of the Np–Np pairs at 6.99 Å", "energy_meV_per_magnetic_atom": -15.2}, {"order": "spins opposed in 2/3 of the Np–Np pairs at 4.08 Å, 1/3 of the Np–Pu pairs at 4.08 Å and 2/3 of the Np–Np pairs at 6.99 Å", "energy_meV_per_magnetic_atom": -8.4}, {"order": "parallel spins", "energy_meV_per_magnetic_atom": 0}, {"order": "Np opposed to Pu (spins opposed in none of the Np–Np pairs at 4.08 Å, all of the Np–Pu pairs at 4.08 Å and none of the Np–Np pairs at 6.99 Å)", "energy_meV_per_magnetic_atom": 12.7}]}, "structure": {"cell": {"a": 8.16, "c": 19.749}, "sites": [["Na", "9d", 0.5, 0, 0.5], ["Np", "9e", 0.5, 0, 0], ["Pu", "3a", 0, 0, 0], ["S", "6c", 0, 0, 0.2558], ["S", "18h", 0.1689, 0.8311, 0.5925]], "relaxed_in": "r²SCAN", "starting_structure": "a calculated one from the Alexandria database"}, "ground_state": {"method": "r²SCAN", "program": "dft", "energy_above_hull_meV_per_atom": 29}, "notes_on_the_results": {"notes": ["By their coarse meshes of k-points, the list's energies can be several meV off.", "The magnetic order is undecided, since the runs disagree on how the lowest states rank. One of them has a net moment of 8.2 μB per formula unit, and the values are for another.", "This is the lowest state found from eight collinear starts. The list's distances and energies, per Np or Pu atom, are from rougher runs with fewer k-points, on the structure relaxed from parallel spins. With the full k-points, and relaxed only where that promised a gain, the best other state lies 0.4 meV per Np or Pu atom higher. The list leaves out further states, from +14.0 up.", "The list's differences are far larger than the final runs', so its states probably have other fillings of the orbitals, and those differences aren't couplings of the spins.", "It is a half-metal, with its gap in the minority spin. r²SCAN puts the filled 5f levels of neptunium and plutonium too high and the empty ones too low, which can close a gap, and then makes its magnetic order and spin polarisation unreliable."]}}